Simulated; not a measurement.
{"formula": "HgAs2", "space_group": "C2/m", "property": "optical response and colour of a metal", "method": {"name": "r²SCAN+rVV10", "program": "dft", "known_error": "In our tests on 21 metals, its reflectance near 633 nm missed the measured one by 4 percentage points in the median, but by 19 to 28 in copper, TiN and AuAl₂, and in an earlier test by 38 in VN."}, "notes": ["The spectrum is that of independent particles, without local fields or spin–orbit coupling. The free electrons' damping isn't calculated, but taken as 0.1 eV. The transitions between bands are smeared by 0.1 eV, and their lifetimes, which would smooth peaks and dips, are left out.", "A reflectance is a flat surface's at normal incidence, and the colour is that of its mirror reflection in daylight. They and ε are means over polarisations. The film is free-standing and has that mean ε, and the sunlight is AM1.5G. The sphere is far smaller than the wavelength, and a value for a range is a mean over photon energy.", "Local fields would change ε most for light polarised perpendicular to its layers.", "The lowest plasmon is taken as the first energy at which ε₁ rises through zero with an ε₂ under 2, or under 5 if that zero is sharp. The strongest peak of energy loss can lie far higher."], "structure": {"cell": {"a": 11.169, "b": 3.526, "c": 4.383, "beta": 112.46}, "sites": [["Hg", "2a", 0, 0, 0], ["As", "4i", 0.1919, 0, 0.8076]], "relaxed_in": "r²SCAN+rVV10", "starting_structure": "a calculated one from the Alexandria database"}, "values": {"unscreened_plasma_energy_of_free_electrons_eV": 2.25, "least_unscreened_plasma_energy_over_polarisations_eV": 1.16, "polarisation_of_plasmon_and_onset": "in the direction in which the crystal conducts best", "lowest_plasmon_eV": 0.74, "interband_onset_eV": 1.13, "width_of_clear_window_above_plasmon_eV": 0.4, "reflectance_percent": {"450 nm": 41, "550 nm": 42, "633 nm": 41, "650 nm": 41}, "permittivity_at_633_nm": {"ε1": 14, "ε2": 11}, "interband_ε2": {"0.5 eV": 0.0, "0.75 eV": 0.0, "1 eV": 0.01, "1.25 eV": 1.6, "1.5 eV": 5.8, "2 eV": 11, "3 eV": 13, "5 eV": 12}, "colour_CIELAB": {"L*": 71, "a*": -1, "b*": 0, "C*": 1}, "sunlight_absorbed_by_an_opaque_piece_percent": 62, "daylight_through_a_10_nm_film_percent": 32, "width_of_hyperbolic_range_eV": 0.3, "absorption_of_a_small_sphere_in_water_um2_per_um3": {"400 to 700 nm": 7.0, "700 to 1350 nm": 0.93}, "mean_interband_ε2_from_800_to_2500_nm": 1.3}, "ground_state": {"method": "r²SCAN+rVV10", "program": "dft", "energy_above_hull_meV_per_atom": 55, "magnetic_order": "none"}, "notes_on_the_results": {"notes": ["The free electrons' plasma energy is 2.25 eV (3.4 along a, 1.5 along b and 1.2 perpendicular to the ab plane). The plasmon is given for light polarised in the direction in which the crystal conducts best. With the transitions between bands, the lowest plasmon lies at 0.74 eV, where that polarisation's ε₁ rises through zero and ε₂, with the free electrons' part, is 2.9. With such a loss a zero counts only if its width is under a fifth of its energy, and this one's width is 0.09 eV, which depends on the assumed damping.", "Up to 8 eV, the mean ε₂ of the transitions between bands has a local peak of 15 at 4.2 eV. For light polarised in the direction in which the crystal conducts best, the ε₂ of the transitions between bands first reaches 1 at 1.13 eV. It stays under 1 from the plasmon up to 1.13 eV, which is a clear window of 0.40 eV.", "At 633 nm, by axis, ε is 13 + 19i at 33° from c, 13 + 2.5i along b and 16 + 12i at 56° from a. Depending on the polarisation, the reflectance runs from 33 to 52%, a contrast of 18 points by the unrounded values.", "Between 0.5 and 5 eV, a small sphere of it in water absorbs with its most prominent peak at 0.69 eV, where its cross-section for each volume is 7.3 μm² per μm³ and ε is −3.3 + 3.5i for the polarisation that absorbs most. By 5 eV that cross-section has risen further, to 45. The sphere's plasmon needs ε₁ near −3.5 and a small ε₂.", "From 0.38 eV to 0.68 eV the crystal is hyperbolic: ε₁ is negative for one polarisation and positive for another, and in both larger in size than ε₂. The loss matters least at 0.44 eV, where ε is −38 + 13i along a and 4.6 + 1.5i perpendicular to the ab plane. Its lower end is set by the positive ε₁, and just beyond it ε is 1.9 + 2.5i perpendicular to the ab plane. Its upper end is set by the negative ε₁, and just beyond it ε is −3.3 + 3.5i along a.", "The remaining notes are on the crystal's structure and ground state.", "Another structure of this formula, one built by analogy with a form of CdAs₂, in space group I4_122, lies 17 meV per atom below the crystal."]}, "run_times": {"this_property": ["r²SCAN+rVV10 single point with independent-particle optics (3 atoms, 800 k-points, 23 empty bands): 15 min on 4 vCPUs (AMD EPYC)."]}}